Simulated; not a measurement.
{"what": "Modifying a surface, as before an etch: added HF, on a rearranged form of amorphous Si₃N₄ with NH₂ and NH", "coverage": "6 HF molecules in the cell, which is 5.2 per nm²", "series": "The coverage changes, through 1, 2, 4, 6 and 8 in the cell.", "method": "Plane-wave PAW DFT in our DFT code, with a smooth cutoff centred on 570 eV, a Γ-centred 2×2 mesh, a dipole correction, and Gaussian smearing of 0.02 eV, extrapolated to zero. Slabs and gases were relaxed in r²SCAN+rVV10. RPBE, rev-vdW-DF2 and HSE06 are single points on the r²SCAN+rVV10 structures and lattice, and of those only rev-vdW-DF2 has dispersion. The cell keeps the untreated lattice, so a modified layer can be strained. Energies have no zero-point, thermal or spin–orbit terms, and none is a barrier. Each slab's energy had a search for lower electronic states, spin-polarised ones included (a lighter one in HSE06). Each gas is the lowest of a few shapes, in each functional's own lowest spin, which needn't be the measured ground state.", "starting_surface": "H₂₈N₄₆Si₃₁, over 116.4 Å². The slab was cut from a glass that learned NEP potentials quenched from the melt, and that r²SCAN+rVV10 relaxed to zero stress. Its lower part is held, and the cut bonds there are capped with H. The learned PET-MAD-S 1.6 annealed both the glass and the slab's top, and r²SCAN+rVV10 then chose among several forms. This is one patch of 1.2 nm² of one glass, whose sites differ from each other and from other patches'. Its top has tetrahedra that share an edge, which may be unusually reactive. All that, and any count in its name, describes the surface as it was first made. A further search with nothing added, on learned potentials and then in DFT, found a rearranged form, which is the start here. Its energy against the first, in eV a cell, is -2.94 in r²SCAN+rVV10, -3.68 in RPBE and -2.88 in rev-vdW-DF2. Back bonds broken: 8 Si–N. New ones: 6 Si–N. It has 4 more NH and 2 fewer NH₂. Pairs of tetrahedra that share an edge, which may be unusually reactive: 7, against 5 at first. Atoms other than H, N, O, S and halogens that lie over 1.2 Å from the first places that they best match: 5 Si (up to 2.5 Å; 2 lifted, by up to 2.4). Its top, from which heights count, lies 0.6 Å above the first form's. A real surface needn't have this form.", "search": "Basin hopping with short anneals, on the learned potentials PET-MAD-XS and PET-MAD-S (1.6), which have no spin, tried 8,297 structures, with the added atoms on the surface, in its bonds and beneath it. From the lowest, 400 more were tried on another learned potential. In at least one round the lowest there didn't count, as part of its layer had come off or stood too high. The lowest from a search that began on the surface as it was first made was a start and a candidate too. The lowest structures at a neighbouring coverage (after a further search) and with other added elements were also tried here, first on a learned potential. The structure shown was missed by this coverage's own search, and found by a further search from a neighbouring coverage's lowest. The surface's own atoms could move, but none was added or lost. A structure didn't count if a molecule had come off (but for a hydride that hydrogen bonds hold), if two like added atoms had bonded, if one lay among the held atoms, or if it stood over 6 Å above the starting top. DFT calculated 23 of them and relaxed 23, with PET-MAD-S choosing the optimiser's steps. The lowest in this cell needn't be the real surface's form, nor one that it can reach.", "known_errors": "This surface's values haven't been checked against measurements. On elemental metals, r²SCAN+rVV10 overbound 14 measured adatoms by a mean 12% of their bonds (0.41 eV), and RPBE erred by 5%. Against nine measured enthalpies of reactions among main-group gases, the bare electronic energies were off by a mean 2% (0.16 eV) in r²SCAN+rVV10, 8% in RPBE, 5% in rev-vdW-DF2 and 2% in HSE06. Against four of tungsten's fluorides, which also lack spin–orbit coupling, r²SCAN+rVV10 overbound by a mean 7% (0.9 eV). Removal energies haven't been checked against measurements, and aren't etch rates. They can jump by several eV between coverages, with how well the hole heals. Of about 1,600 whose remaining atoms another calculation also reached, a fifth were over 10% lower with the rest in its lowest known form. RPBE's removal energies can be far below the others'. In one test each on Si, TiN and HfO₂, relaxing the slabs in RPBE at its own volume raised them by 1, 5 and 19% (up to 0.65 eV), which closed under a fifth of that difference. A second search, twice as hard and from another seed, ended over 0.05 eV a cell above or below the first in 3 of 78 plain overlayers, and in 33 of 76 rebuilt layers. Those 33 differed by a median 3% of the mean reaction energy (0.04 eV), and four by over 10%. On the same structures and one k-point, VASP differed from our DFT code by a mean 0.7% in both 173 reaction energies (0.01 eV) and 100 removal energies (0.03 eV). Lower structures can still have been missed. A rebuilt layer's shift of levels depends on the structure that its search ended in, which all the methods share. In 76 such layers a second search moved it by a mean 22% (0.24 eV) in r²SCAN+rVV10, and by up to 2 eV, with a change of sign. It moved 78 plain overlayers' shifts by a mean 4%, and seven of those by 0.05 to 0.5 eV.", "lowest_structure_in_r²SCAN+rVV10": "Back bonds broken in the cell: 6 (5 of them to the starting surface's bridging OH, NHₓ or F). Added atoms that lie beneath a neighbour, other than H on N, O or a halogen: 0. Atoms other than H, N, O, S and halogens that lie over 1.2 Å from the starting places that they best match: 1 Si (up to 2.4 Å). Still whole: 0 of the 6 HF. New bonds among the surface's own atoms: 2 Si–N. New bonds to the starting surface's terminal groups aren't counted, though those can take part. Formed, and still on the surface: 3 NH₃ (1 bonded to an atom of the surface).", "reaction_energies_eV (negative is downhill)": [{"reaction": "HF(g) → HF(surface, split or whole)", "mean_from_the_starting_surface": {"r²SCAN+rVV10": -1.8, "RPBE": -1.24, "rev-vdW-DF2": -1.6, "HSE06": -1.54}, "methods_on_its_sign": "they agree", "mean_from_4_to_6_in_the_cell": {"r²SCAN+rVV10": -1.49, "RPBE": -1.01, "rev-vdW-DF2": -1.3, "HSE06": -1.27}}], "taking_off_an_atom": {"about": "The energy to take one atom of the surface into the gas, alone or with ligands from within 5 Å. PET-MAD-S ranked up to 12 unlike atoms that have enough within that reach, mostly with only their own and the nearest others, and DFT relaxed what the easiest of those left behind. That had no further search, so each value is an upper bound on its reaction's energy in this cell. A lone atom was taken from a modified site. Bonds and moves are net changes, since a like atom can drop into the hole. Only these products were tried.", "from_this_surface": [{"leaves_as": "SiF₄(g)", "its_unpaired_electrons_in_r²SCAN+rVV10": 0, "energy_eV": {"r²SCAN+rVV10": 3.73, "RPBE": 2.55, "rev-vdW-DF2": 3.39, "HSE06": 3.1}, "methods_on_the_sign": "they agree", "bonds_cut": {"Si–N": 2, "Si–F": 2}, "net_bonds_gained_by_the_rest": {"Si–N": 2}, "its_ligands": "It had 2 of its 4 ligands, and took 2 from other atoms.", "atoms_tried": 4, "largest_move_of_the_rest_Å": 2.82}, {"leaves_as": "NH₃(g)", "its_unpaired_electrons_in_r²SCAN+rVV10": 0, "energy_eV": {"r²SCAN+rVV10": 0.59, "RPBE": 0.04, "rev-vdW-DF2": 0.49, "HSE06": 0.3}, "methods_on_the_sign": "they agree", "its_ligands": "It had 3 of its 3 ligands already.", "atoms_tried": 12, "largest_move_of_the_rest_Å": 3.56}]}, "the_modified_layer": {"about": "All in r²SCAN+rVV10, as means over each group. For the surface's own atoms, two numbers are the values before and after the modification. Bonds are judged by distance. A back bond joins two of the starting surface's atoms, other than H and terminal groups, and counts as broken once it's 25% longer or another atom has gone into it. ICOHP (more negative for a stronger covalent bond, and not a bond energy) and the bond order ICOBI come from our DFT code's own, still provisional projection, and compare only between bonds of the same elements. Bader's charges are left out where their basins are in doubt. Löwdin's depend on the projection, and show only trends.", "added_atoms": [{"atoms": "6 F, bonded to 1 Si", "height_over_those_Å": 0.89, "Bader_charge_e": -0.88, "Löwdin_charge_e": -0.48, "F–Si": {"length_Å": 1.594, "ICOHP_eV": -8.74, "ICOBI": 0.64}}, {"atoms": "6 H, bonded to 1 N", "height_over_those_Å": 0.07, "Bader_charge_e": 0.39, "Löwdin_charge_e": 0.32, "H–N": {"length_Å": 1.017, "ICOHP_eV": -8.98, "ICOBI": 0.87}}], "lowest_and_highest_added_atom_over_the_starting_top_Å": [-3.49, -0.2], "mean_distance_to_the_nearest_like_added_atom_Å": {"F": 2.52, "H": 2.15}, "the_surface's_atoms": [{"atoms": "2 N, bonded to 1 H of the added atoms", "rise_Å": 0.02, "Bader_charge_e": [-2.18, -1.78], "change_of_Löwdin_charge_e": 0.08, "back_bonds_an_atom": {"before": 2.5, "kept": 1.5, "broken": 1.0}, "kept_back_bonds": {"to": "Si", "length_Å": [1.757, 1.729], "ICOHP_eV": [-7.71, -8.27], "ICOBI": [0.779, 0.816]}}, {"atoms": "2 N, bonded to 2 H of the added atoms", "rise_Å": 0.27, "Bader_charge_e": [-1.98, -1.2], "change_of_Löwdin_charge_e": 0.22, "back_bonds_an_atom": {"before": 2.0, "kept": 0.5, "broken": 1.5}, "kept_back_bonds": {"to": "Si", "length_Å": [1.768, 2.018], "ICOHP_eV": [-8.04, -4.52], "ICOBI": [0.839, 0.462]}}, {"atoms": "2 Si, bonded to 1 F of the added atoms", "rise_Å": -0.21, "Bader_charge_e": [3.2, 3.26], "change_of_Löwdin_charge_e": 0.15, "back_bonds_an_atom": {"before": 4.0, "kept": 3.0, "broken": 1.0}, "kept_back_bonds": {"to": "N", "length_Å": [1.729, 1.704], "ICOHP_eV": [-8.15, -8.52], "ICOBI": [0.801, 0.813]}}, {"atoms": "2 Si, bonded to 2 F of the added atoms", "rise_Å": 0.33, "Bader_charge_e": [3.2, 3.31], "change_of_Löwdin_charge_e": 0.29, "back_bonds_an_atom": {"before": 3.0, "kept": 1.0, "broken": 2.0, "new": {"N": 0.5}}, "kept_back_bonds": {"to": "N", "length_Å": [1.73, 1.691], "ICOHP_eV": [-8.04, -8.79], "ICOBI": [0.773, 0.838]}}], "broken_back_bonds_in_the_cell": 6, "held_by_hydrogen_bonds_alone": {"NH₃": 2}}, "levels_eV": {"about": "The edges are the highest filled and lowest empty levels on the mesh, from the vacuum over the top face. The whole slab's are often states of its untreated back, so the upper half's take only levels with a third or more of their weight above about the starting slab's middle, and can jump by 1 eV or more as a level crosses that share. They are a thin slab's, which may be surface states, and aren't the bulk's ionisation energy or electron affinity.", "edges": {"r²SCAN+rVV10": {"before": {"whole_slab": [-4.54, -0.8], "upper_half": [-4.82, -0.8]}, "after": {"whole_slab": [-4.76, -0.78], "upper_half": [-5.53, -0.78]}}, "HSE06": {"before": {"whole_slab": [-5.15, -0.81], "upper_half": [-5.43, -0.81]}, "after": {"whole_slab": [-5.41, -0.81], "upper_half": [-6.2, -0.81]}}}, "rise_of_the_vacuum_level_over_the_held_atoms'_potential": {"r²SCAN+rVV10": 0.35, "RPBE": 0.32, "rev-vdW-DF2": 0.32, "HSE06": 0.39}}, "other_structures": {"others_that_r²SCAN+rVV10_relaxed_to_within_0.01_to_0.2_eV_a_cell": 4, "some_with_other_sites_or_bonds (which needn't be the next lowest)": [{"r²SCAN+rVV10_energy_above_this_one_eV_a_cell": 0.04, "added_atoms": "6 F bonded to 1 Si; 6 H bonded to 1 N. Broken bonds of the surface's own: 7. New ones: 2."}, {"r²SCAN+rVV10_energy_above_this_one_eV_a_cell": 3.18, "added_atoms": "6 H bonded to 1 N; 5 F bonded to 1 Si; 1 F held by hydrogen bonds alone. Broken bonds of the surface's own: 0."}]}, "structure": {"about": "Relaxed in r²SCAN+rVV10, in Cartesian Å, and without its 41 deepest atoms.", "cell": [[10.728, 0.0, 0.0], [0.593, 10.854, 0.0], [0.0, 0.0, 29.0]], "added": ["F 2.70 1.23 11.93", "H 5.21 4.02 11.55", "F 7.61 9.59 10.99", "F 4.91 0.30 10.74", "F 9.83 10.63 10.71", "F 0.63 1.47 10.62", "H 1.59 5.85 10.50", "H 4.97 3.70 9.97", "F 7.15 7.23 9.96", "H 5.38 6.19 9.78", "H 3.75 6.24 9.67", "H 1.51 2.18 8.63"], "others": ["H 4.90 7.95 12.99", "H 1.11 10.19 12.65", "H 3.82 8.99 12.33", "N 4.71 8.52 12.17", "H 5.43 9.24 12.16", "N 1.74 9.95 11.90", "H 1.31 9.22 11.35", "Si 1.75 0.40 10.97", "H 5.42 2.52 10.97", "H 2.20 4.36 10.91", "N 5.58 3.50 10.76", "H 9.16 2.89 10.56", "H 4.57 7.40 10.54", "H 7.60 3.42 10.27", "N 2.11 5.05 10.17", "Si 8.60 10.09 9.85", "N 8.50 3.16 9.84", "H 5.84 8.83 9.82", "N 4.60 6.82 9.68", "N 3.16 10.67 9.61", "Si 4.86 10.75 9.33", "H 8.69 5.22 9.16", "N 7.44 0.54 8.96", "N 5.51 9.21 8.93", "N 9.05 8.76 8.90", "H 10.24 4.11 8.85", "Si 8.01 7.41 8.61", "N 2.32 2.79 8.61", "Si 8.33 2.00 8.60", "Si 1.78 4.44 8.59", "N 8.79 5.95 8.47", "Si 2.43 9.84 8.27", "N 0.76 10.11 8.22", "N 4.70 1.07 8.17", "N 2.96 8.20 8.14", "N 10.87 4.47 8.14", "Si 4.71 7.90 7.98", "N 9.83 1.74 7.85", "H 5.56 3.67 7.75", "Si 10.34 8.93 7.74", "N 4.55 3.76 7.68", "Si 6.34 0.87 7.63", "Si 3.65 2.33 7.61", "N 11.07 7.38 7.59", "H 10.25 2.61 7.52", "Si 10.16 5.88 7.45", "N 2.43 5.53 7.39", "N 7.20 2.36 7.34", "N 5.09 6.33 7.19", "N 7.25 7.61 7.12", "Si 1.99 7.20 7.12", "Si 10.32 0.39 6.93", "Si 3.99 5.13 6.83", "N 3.01 10.48 6.83", "N 9.89 9.96 6.38", "N 7.09 10.65 6.30", "N 5.03 8.77 6.30", "Si 6.49 6.27 6.22", "Si 6.72 8.98 6.17", "N 3.02 2.19 5.98", "N 7.29 4.77 5.91", "Si 7.43 3.06 5.80", "N 9.86 5.92 5.78", "Si 3.52 9.25 5.68"]}, "run_times": ["r²SCAN+rVV10 relaxation of the starting surface in our DFT code, with other functionals' single points, 2 runs (105 atoms): 274 to 1,083 s each on 16 vCPUs (AMD EPYC).", "r²SCAN+rVV10 relaxations of a gas in our DFT code, with other functionals' single points, 3 runs (2 to 5 atoms): 56 to 1,851 s each on 8 vCPUs (AMD EPYC).", "r²SCAN+rVV10 relaxations with the treatment undone, in our DFT code (105 atoms): 193 s on 16 vCPUs (AMD EPYC 9755).", "HSE06 single points in our DFT code, from r²SCAN+rVV10's states, 2 runs (105 to 117 atoms): 25 to 63 s each on one H100.", "basin hopping on the learned potentials PET-MAD-XS and PET-MAD-S (1.6), 6 runs (117 atoms): 1,737 to 4,548 s each on 16 vCPUs (AMD EPYC, Intel Xeon).", "random changes to structures, with no calculation, 2 runs: 6 to 8 s each on 4 vCPUs (AMD EPYC, Intel Xeon).", "relaxations with a learned potential, and not DFT, 8 runs (117 atoms): 2 to 31 s each on one shared H100.", "r²SCAN+rVV10 relaxations of a coverage's candidates in our DFT code, with other functionals' single points, 3 runs (117 atoms): 577 to 5,836 s each on 16 vCPUs (AMD EPYC 9755).", "r²SCAN+rVV10 relaxations of the surfaces that products leave behind, in our DFT code, with other functionals' single points (113 atoms): 1,270 s on 16 vCPUs (AMD EPYC 9755)."]}